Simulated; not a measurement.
{"formula": "C2H4Cl2", "space_group": "Pnma", "property": "refractive index and optical absorption", "method": {"name": "r²SCAN+rVV10 by independent particles, moved to HSE06's gap, without excitons, local fields, phonons or spin–orbit coupling", "program": "dft", "known_error": "In our tests on three crystals of molecules or rare-gas atoms the refractive index was 6 to 9% too high, partly because their relaxed cells are denser than the measured ones."}, "notes": ["Local fields, which are strong in a molecule or a molecular ion, would lower the index most along its bonds, and can halve the birefringence.", "The onsets rest on HSE06's gap, which is too narrow in such crystals, and leave out excitons, which lower a real edge and so take back much of that error, or reverse it. In our two tests, that gap lay 0.3 and 0.4 eV above the measured edge of absorption.", "The remaining notes are on the crystal's structure and ground state.", "In a crystal of molecules, the gap in r²SCAN+rVV10 was typically 35 to 45% narrower than by G₀W₀ in our tests."], "structure": {"cell": {"a": 7.489, "b": 9.211, "c": 5.754}, "sites": [["C", "4c", 0.0659, 0.25, 0.0924], ["C", "4c", 0.1769, 0.25, 0.8754], ["H", "4c", 0.3189, 0.25, 0.9185], ["H", "4c", 0.4226, 0.25, 0.4393], ["H", "8d", 0.1457, 0.1535, 0.7732], ["Cl", "8d", 0.1099, 0.0915, 0.2649]], "relaxed_in": "r²SCAN+rVV10", "starting_structure": "a measured one from the Crystallography Open Database"}, "values": {"refractive_index_at_long_wavelengths": 1.64, "electronic_permittivity": 2.68, "refractive_index_at_589_nm": 1.65, "refractive_index_at_589_nm_by_polarisation": {"along a": 1.58, "along b": 1.74, "along c": 1.64}, "birefringence_at_long_wavelengths": 0.157, "birefringence_at_589_nm": 0.166, "abbe_number": 58, "onset_of_direct_absorption_at_1_per_μm_eV": 7.12, "onset_above_band_gap_eV": 0.24, "onset_of_direct_absorption_at_10_per_μm_eV": 7.38, "direct_absorption_at_589_nm_per_μm": 0, "efficiency_of_an_ideal_solar_cell_0.5_μm_thick_by_direct_absorption_percent": 0.0}, "ground_state": {"method": "r²SCAN+rVV10", "program": "dft", "energy_above_hull_meV_per_atom": 91, "magnetic_order": "none"}, "notes_on_the_results": {"notes": ["Every transition is moved up by 1.20 eV, which makes the least direct gap 6.87 eV, as in HSE06. That is also its band gap.", "The transition across r²SCAN+rVV10's least direct gap, at Γ, is forbidden or nearly so: its Kane energy 2|p|²/m is under 0.01 eV. The first transition at that point whose mean Kane energy is 1 eV or more lies 0.41 eV higher.", "Some polarisation reaches 1 per μm at 7.09 eV, and at 7.18 eV all of them do, a spread of 0.09 eV. By axis, it is first reached at 7.13 eV along a, 7.09 eV along b and 7.18 eV along c.", "Up to 14 eV, the mean ε₂, smoothed by 0.1 eV, has 5 peaks, of which the lowest in energy and the most prominent are 1.0 at 7.6 eV, 3.8 at 9.7 eV, 4.3 at 11.2 eV and 5.0 at 12.0 eV.", "The remaining notes are on the crystal's structure and ground state.", "Its volume ends 6% smaller than in the measured structure from which it began. The calculation leaves out thermal and zero-point expansion."]}, "run_times": {"this_property": ["HSE06 single point with band energies (32 atoms, 18 k-points, bands at 6 k-points): 14 s on 16 vCPUs (AMD EPYC).", "r²SCAN+rVV10 single point with independent-particle optics (32 atoms, 54 k-points, 147 bands, k·p interpolation between the k-points): 21 s on 16 vCPUs (AMD EPYC).", "r²SCAN+rVV10 single point with independent-particle optics (32 atoms, 54 k-points, 1 k-point for the optics, 62 empty bands): 12 s on 16 vCPUs (AMD EPYC).", "Together these used 13 vCPU-minutes."]}}